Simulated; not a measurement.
{"formula": "CuAlTe2", "space_group": "I-42d", "property": "phonon spectrum", "method": {"name": "harmonic phonons by finite displacements in r²SCAN+rVV10", "program": "The DFT code for the forces and phonopy 4.13 for the interpolation, with our own scripts for the force constants and sums", "known_error": "In our tests of r²SCAN on insulators without moments, the highest optical frequency at Γ, without any longitudinal shift, was typically 1.3% from the measured one (91 crystals) and the entropy at 298 K 1.2% (62), with nine in ten within about 6 and 4%, but one soft polar mode was 30% too low."}, "notes": ["The force constants are from frozen waves at 4 distinct wavevectors, on a superlattice that is at least 12 Å across.", "The LO–TO splitting is from Born charges and ε∞ found by perturbation theory with r²SCAN.", "The optical frequencies at Γ are without the shift of the longitudinal modes.", "The sums over the modes are given whether or not the crystal survives to each temperature, and leave out anharmonicity and thermal expansion.", "An instability between the calculated wavevectors could be missed, as could a weak one to a uniform strain.", "The Debye temperature is that of a Debye spectrum with the same mean frequency, and can lie far from the usual one, which rests on the sound waves.", "The dispersion's lines are in the reciprocal axes of the conventional cell, and run from Γ up to the wave that doubles the primitive cell. A point with * is interpolated, which is least sure for the lowest branches, and can make a real mode imaginary. At ζ = 0 the longitudinal modes have their shift for that direction.", "Wavevectors q are in the reciprocal axes of the conventional cell.", "The values leave out spin–orbit coupling.", "The remaining notes are on the crystal's structure and ground state.", "r²SCAN+rVV10 puts Cu's and Ag's filled d levels too high, so such a compound's gap is typically 0.6 to 1.1 eV too narrow, and can close.", "With spin–orbit coupling a gap in r²SCAN+rVV10 is usually too narrow, so it needn't be nearer the real one than the gap without."], "structure": {"cell": {"a": 6.014, "c": 11.955}, "sites": [["Cu", "4a", 0, 0, 0], ["Al", "4b", 0, 0, 0.5], ["Te", "8d", 0.2408, 0.25, 0.125]], "relaxed_in": "r²SCAN+rVV10", "starting_structure": "a calculated one from the Materials Project"}, "values": {"has_imaginary_modes": false, "highest_frequency_cm-1": 338, "optical_frequencies_at_gamma_cm-1": [60, 60, 80, 86, 86, 86, 137, 137, 150, 150, 151, 164, 170, 170, 174, 290, 297, 297, 318, 318, 324], "highest_longitudinal_frequency_at_gamma_cm-1": 334, "frequencies_at_zone_boundary_cm-1": {"q = (1/2, 1/2, 0)": [45, 45, 48, 48, 55, 55, 82, 82, 121, 121, 140, 140, 159, 159, 164, 164, 173, 173, 296, 296, 314, 314, 329, 329], "q = (0, 0, 1)": [49, 49, 56, 56, 65, 65, 67, 67, 103, 103, 150, 150, 153, 153, 170, 170, 170, 170, 290, 290, 318, 318, 337, 337], "q = (1/2, 0, 1/2)": [50, 53, 60, 65, 66, 75, 87, 88, 106, 106, 128, 138, 156, 160, 163, 170, 171, 174, 290, 294, 304, 314, 318, 337]}, "dispersion_cm-1": {"(ζ, 0, 0)": {"ζ = 0": [0, 0, 0, 60, 60, 80, 85, 86, 86, 137, 137, 150, 151, 151, 164, 170, 171, 174, 290, 297, 300, 318, 324, 334], "ζ = 1/4*": [30, 36, 51, 62, 64, 74, 78, 88, 89, 130, 133, 146, 155, 157, 161, 171, 171, 174, 288, 296, 303, 317, 318, 335], "ζ = 1/2*": [50, 54, 57, 59, 76, 79, 84, 85, 98, 118, 122, 139, 155, 161, 163, 170, 171, 174, 290, 295, 304, 314, 318, 337], "ζ = 3/4*": [51, 55, 55, 63, 66, 72, 74, 75, 106, 108, 132, 144, 154, 161, 168, 170, 170, 172, 291, 295, 310, 311, 331, 338], "ζ = 1": [49, 49, 56, 56, 65, 65, 67, 67, 103, 103, 150, 150, 153, 153, 170, 170, 170, 170, 290, 290, 318, 318, 337, 337]}, "(ζ, ζ, 0)": {"ζ = 0": [0, 0, 0, 60, 60, 80, 85, 86, 86, 137, 137, 150, 151, 151, 164, 170, 171, 174, 290, 297, 300, 318, 324, 334], "ζ = 1/8*": [19, 24, 40, 60, 64, 75, 80, 86, 89, 133, 136, 149, 153, 154, 162, 171, 171, 174, 289, 297, 302, 319, 321, 333], "ζ = 1/4*": [34, 45, 59, 60, 68, 74, 76, 81, 88, 131, 135, 143, 156, 159, 160, 170, 173, 173, 290, 296, 307, 315, 323, 330], "ζ = 3/8*": [44, 48, 52, 57, 59, 63, 72, 88, 102, 132, 138, 138, 158, 159, 162, 169, 172, 173, 294, 296, 312, 315, 327, 328], "ζ = 1/2": [45, 45, 48, 48, 55, 55, 82, 82, 121, 121, 140, 140, 159, 159, 164, 164, 173, 173, 296, 296, 314, 314, 329, 329]}, "(0, 0, ζ)": {"ζ = 0": [0, 0, 0, 60, 60, 81, 85, 85, 86, 137, 137, 150, 150, 151, 164, 170, 170, 176, 297, 297, 314, 318, 318, 324], "ζ = 1/4*": [16, 16, 28, 59, 59, 79, 82, 83, 83, 139, 139, 147, 151, 151, 166, 170, 170, 175, 295, 295, 314, 321, 321, 323], "ζ = 1/2*": [31, 31, 53, 58, 58, 75, 76, 77, 77, 135, 143, 146, 152, 152, 167, 170, 170, 174, 292, 292, 315, 322, 329, 329], "ζ = 3/4*": [43, 43, 56, 56, 65, 69, 71, 71, 83, 120, 148, 150, 153, 153, 169, 170, 170, 172, 290, 290, 316, 320, 335, 335], "ζ = 1": [49, 49, 56, 56, 65, 65, 67, 67, 103, 103, 150, 150, 153, 153, 170, 170, 170, 170, 290, 290, 318, 318, 337, 337]}}, "density_of_states": {"bin_width_cm-1": 20, "percent_of_modes": [0, 2, 14, 14, 6, 3, 10, 9, 18, 0, 0, 0, 0, 0, 8, 9, 8]}, "mean_frequency_cm-1": 161, "mean_frequency_by_element_cm-1": {"Cu": 126, "Al": 283, "Te": 117}, "debye_temperature_of_the_mean_frequency_K": 308, "widest_gap_cm-1": 112, "branch_groups": [{"branches": 18, "range_cm-1": [0, 176], "kinetic_energy_percent": {"Te": 63, "Cu": 33}}, {"branches": 6, "range_cm-1": [288, 338], "kinetic_energy_percent": {"Al": 88, "Te": 12}}], "zero_point_energy_meV_per_atom": 29.9, "vibrational_free_energy_meV_per_atom": {"50 K": 29, "100 K": 24, "200 K": 1, "298 K": -32, "600 K": -177, "1000 K": -429}, "vibrational_entropy_J_per_K_mol_atoms": {"50 K": 5.7, "100 K": 14.6, "200 K": 28.0, "298 K": 37.0, "600 K": 53.9, "1000 K": 66.5}, "isochoric_heat_capacity_J_per_K_mol_atoms": {"50 K": 9.3, "100 K": 16.4, "200 K": 21.8, "298 K": 23.4, "600 K": 24.5, "1000 K": 24.8}, "isochoric_specific_heat_at_298_K_J_per_g_K": 0.271, "mean_on_site_force_constant_N_per_m": {"Cu": 68, "Al": 137, "Te": 135}, "rms_displacement_along_one_axis_at_298_K_Å": {"Cu": 0.127, "Al": 0.105, "Te": 0.1}, "rms_displacement_along_one_axis_at_0_K_Å": {"Cu": 0.052, "Al": 0.054, "Te": 0.039}, "rms_displacement_by_axis_at_298_K_Å": {"Cu": {"c": 0.125, "perpendicular to c": 0.127}, "Al": {"c": 0.104, "perpendicular to c": 0.106}, "Te": {"c": 0.101, "perpendicular to c": 0.1}}}, "measured": ["Measured: Debye temperature 303 K (chalcopyrite)."], "ground_state": {"method": "r²SCAN+rVV10", "program": "dft", "energy_above_hull_meV_per_atom": 0, "magnetic_order": "none"}, "notes_on_the_results": {"notes": ["The zone's boundary is listed only where a wave doubles the cell. The softest mode there has 64% of its kinetic energy on Te and 32% on Cu. Cu moves furthest."]}, "run_times": {"this_property": ["r²SCAN+rVV10 single point (8 atoms, 128 k-points): 17 s on 4 vCPUs (AMD EPYC).", "r²SCAN+rVV10 single point, 31 runs: from 9 s (8 atoms, 128 k-points) to 24 s (16 atoms, 64 k-points) on 16 vCPUs (AMD EPYC), summing to 8.7 min.", "r²SCAN DFPT permittivity and Born charges with their ground state (8 atoms, 75 k-points, 7×7×7 k-mesh for the density and further k-points of its own for the field's response): 2.1 min on 4 vCPUs (AMD EPYC).", "phonopy, phonon spectrum and thermal properties from given force constants (8 atoms): 3 s on 4 vCPUs (AMD EPYC).", "phonopy, phonon density of states from given force constants (8 atoms): 3 s on 4 vCPUs (AMD EPYC).", "phonopy, phonon dispersion from given force constants (8 atoms): 2 s on 4 vCPUs (AMD EPYC).", "Together these used 2.5 vCPU-hours."]}}